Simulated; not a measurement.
{"formula": "LiNbBr6", "space_group": "R-3", "property": "orbital make-up of the electronic states", "method": {"name": "r²SCAN+rVV10, with Löwdin's projections of the states", "program": "our DFT code", "known_error": "In our tests on 61 crystals, our DFT code and VASP agreed within 0.05 eV on a centre and 1 point on a share nine times in ten, but another choice of orbitals often changes a share by 10 to 60% of itself, and typically moves a centre by 0.1 eV, or by 0.3 for an early metal's d and 0.7 for a metal's p."}, "notes": ["Our DFT code projects the states on free atoms' orbitals, made orthogonal by Löwdin's method, and our own script averages over energy, so counts and shares are approximate.", "A shell's centre is the mean energy of the middle 80% of its filled states, over all its element's atoms, and its marks are the means around their 10% and 90% points. Its count includes its share of the bonds, so a formally empty shell has one too.", "Energies are from the valence-band top, and states are counted down to −17 eV. A shell may have gaps between its marks, so its centre is a mean and needn't be a level. Weight in a distant band can pull a mark far out, and the centre too.", "The shares of the highest filled and the lowest empty state are means over any states that are degenerate with them. Those within 0.3 eV can differ, since a flatter band nearby can outweigh that state.", "The rest of the states lies in shells that aren't named, such as most elements' outer s, or in no orbital, as between the atoms. Most metals' empty p shells aren't projected on, so their neighbours' counts and shares take in part of that weight.", "These states are calculated without spin–orbit coupling, which would split Br 4p.", "The remaining notes are on the crystal's structure and ground state.", "The gap of a halide in r²SCAN+rVV10 is typically 25 to 35% too narrow, by our tests."], "structure": {"cell": {"a": 6.512, "c": 17.845}, "sites": [["Li", "3a", 0, 0, 0], ["Nb", "3b", 0, 0, 0.5], ["Br", "18f", -0.0051, 0.3155, 0.581]], "relaxed_in": "r²SCAN+rVV10", "starting_structure": "a calculated one from the Alexandria database"}, "values": {"filled_shells": {"Nb 4d": {"electrons_per_atom": 3.6, "centre_eV": null, "lower_mark_eV": null, "upper_mark_eV": -1.7}, "Br 4p": {"electrons_per_atom": 5.3, "centre_eV": -1.79, "lower_mark_eV": -3.6, "upper_mark_eV": -0.4}}, "shares_within_0.3_eV_of_the_valence_band_top_percent": {"Br 4p": 98, "Nb 4d": 1, "the rest": 1}, "shares_within_0.3_eV_of_the_conduction_band_bottom_percent": {"Nb 4d": 69, "Br 4p": 27, "the rest": 4}, "shares_of_the_highest_filled_state_percent": {"Br 4p": 99, "the rest": 1}, "shares_of_the_lowest_empty_state_percent": {"Nb 4d": 73, "Br 4p": 22, "the rest": 4}}, "ground_state": {"method": "r²SCAN+rVV10", "program": "our DFT code", "energy_above_hull_meV_per_atom": 35, "magnetic_order": "none"}, "notes_on_the_results": {"notes": ["Part of Nb 4d lies far down, among the s bands, which pull its lower mark down to −9.0 eV, and can pull its centre too, which comes out at −3.15 eV, so neither is given as a value."]}, "run_times": {"this_property": ["Our DFT code, r²SCAN+rVV10 single point with density of states (8 atoms, 5×5×5 k-mesh, 11×11×11 k-mesh for the density of states): 16 s on 16 vCPUs (Intel Xeon)."]}}